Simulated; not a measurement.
{"formula": "BeSnAs2", "space_group": "I-42d", "property": "Mössbauer parameters", "of": {"nucleus": "119Sn"}, "method": {"name": "r²SCAN", "program": "dft", "known_error": "In our tests its isomer shifts missed 27 measured ones by 0.12 mm/s on average, and its splittings were typically a quarter off, and too large for tin(II)."}, "notes": ["The parameters are for atoms at rest. Velocities are for the γ ray of 23.87 keV. The splitting has the sign of eQVzz, for the excited level's tabulated quadrupole moment Q of −132 mb (Stone, IAEA, INDC(NDS)-0833, 2021).", "The isomer shift is against CaSnO₃ or SnO₂, from the density at the nucleus by a straight line that is fitted to the measured shifts of 27 sites. How well it ranks similar crystals hasn't been tested.", "Spin–orbit coupling is left out, which can move the gradients at and beside Sn. In our tests it moved some heavy elements' by next to nothing, and Bi's in Bi₂Se₃ by over half.", "The remaining notes are on the crystal's structure and ground state.", "With spin–orbit coupling a gap in r²SCAN is usually too narrow, so it needn't be nearer the real one than the gap without."], "structure": {"cell": {"a": 5.613, "c": 11.295}, "sites": [["Be", "4a", 0, 0, 0], ["Sn", "4b", 0, 0, 0.5], ["As", "8d", 0.1974, 0.25, 0.125]], "relaxed_in": "r²SCAN", "starting_structure": "a calculated one from the Materials Project"}, "values": {"sites": {"Sn": {"isomer_shift_mm_per_s": 1.8, "quadrupole_splitting_mm_per_s": -0.11, "Vzz_1e21_V_per_m2": 1.33, "asymmetry": 0, "Vzz_axis": "along c"}}}, "ground_state": {"method": "r²SCAN", "program": "dft", "energy_above_hull_meV_per_atom": 0, "magnetic_order": "none"}, "notes_on_the_results": {"notes": ["By Löwdin's projections, Sn's valence shell holds 1.31 s and 2.22 p electrons, of which the p orbital along the axis of Vzz holds 0.74 electrons, and the two across it 0.74 each on average. These counts move charge from anions to cations, so they compare only between sites with like neighbours, and to about 0.03 electron. In our tests an imbalance of under 0.2 electron followed the gradient poorly. In a few test crystals an s electron was worth about +3.6 mm/s of shift, and a p electron −0.4.", "The remaining notes are on the crystal's structure and ground state.", "At its size, the gap in r²SCAN is typically 20 to 40% too narrow, by our tests, and can be under half the real one."]}, "run_times": {"this_property": ["r²SCAN single point with electric field gradients (8 atoms, 200 k-points): 10 s on 4 vCPUs (AMD EPYC).", "r²SCAN single point (8 atoms, 200 k-points): 10 s on 4 vCPUs (AMD EPYC).", "Together these used 80 vCPU-seconds."]}}